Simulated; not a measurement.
{"material": "amorphous Al₀.₈Si₀.₂O₁.₁₆N₀.₂₉ on GaN", "family": "amorphous insulators on GaN and silicon carbide", "design": {"channel": "GaN", "host": "Al", "guest": "Si", "share": 0.2, "nitrogen": 0.2}, "what": "band alignment of amorphous Al₀.₈Si₀.₂O₁.₁₆N₀.₂₉ on GaN(0001)", "method": "The line-up is the mean of 10 stacks in r²SCAN, and the insulator's edges are the median of 6 vibrating cells in dielectric-dependent PBE0. All were quenched with the learned potential PET-MAD. The channel's edges are HSE06's, with spin–orbit coupling. The code is our DFT code, but for the channel's lattice and spin–orbit shift and the permittivity, which are VASP's. The interfaces are abrupt, with no interlayer. A stack has a gap if r²SCAN gives it over 0.3 eV at its one k-point. The others are averaged in, and the barriers are unsound if they are the majority. The optical permittivity is from r²SCAN in VASP.", "check_against_measurements": {"summary": "Barriers for holes were compared with 18 photoemission values from three groups, mostly of simple oxides on GaN. A change of insulator within one group's values was 0.63 eV off, against 1.03 eV for predicting no change, but among the metal oxides alone it was hardly better than predicting no change. Barriers for electrons failed the same check (1.6 eV off, no better than no change), and oxynitrides, the interface's own dipole and the other properties are unchecked.", "properties": {"barrier for holes": {"bar": "missed, with an error in a change of 0.63 eV, where 0.5 was allowed and predicting no change gives 1.03", "least_change_taken_as_resolved": "0.65 eV"}}, "failed": {"barrier for electrons": "an error in a change of 1.63 eV, against a bar of 0.50 and 1.60 for predicting no change"}}, "known_limit": "Against 12 measured cases on GaN and SiC, ten of this method's conduction edges were within about 0.8 eV, as often high as low. MgO's was about 3 eV too low, and that of an oxide of Al and Ti 1.5 eV too high. So a change in the barrier for electrons between insulators was no better than predicting none.", "caveats": ["By our own rule, a cell is partly crystallised if its cations' strongest Bragg peak is over half a perfect crystal's. Glassy ones have 0.15 to 0.4 of it, and some lie between.", "The hybrid's gaps of these glasses can miss those of real films by about 2 eV either way. Silica's is 9.9 eV against a measured 8.9 (Afanas'ev and Stesmans, 2000), and MgO's barriers on GaN are 2.3 eV for holes and 0.1 for electrons, against a measured 1.2 and 2.8 (Supardan and colleagues, 2019)."], "against_photoemission": "This very pair wasn't compared. In the check's Al₂O₃ on GaN, the insulator's conduction edge over the channel's valence edge is 0.13 eV above the median of 3 series of measurements (whose values span 0.8 eV), and the barrier for holes is within 0.1 eV of the median of 2 series of measurements (whose values span 0.8 eV). Nitrogen moves the valence edge, and this design may miss by another amount.", "percent_of_stacks_with_a_gap": 70.0, "channel_gap_ev": 3.154, "values": {"electron_barrier_ev": 2.946, "hole_barrier_ev": 0.361, "insulator_gap_ev": 6.461}, "standard_errors_of_sampling": {"electron_barrier_ev": 0.187, "hole_barrier_ev": 0.215, "insulator_gap_ev": 0.184}, "partly_crystallised_but_counted_with_the_rest": {"stacks": "0 of 10", "cells_of_the_glass": "0 of 6"}, "definitions": "The barrier for holes is the channel's valence edge less the insulator's, and that for electrons is the insulator's conduction edge less the channel's. By our own rule, the glass's valence edge passes over one filled level for every 20 anions, which in oxides usually puts it 0.2 to 0.7 eV under the highest, and with nitrogen can put it further. Its conduction edge passes over up to as many empty levels that are spread over fewer than ten atoms.", "run_times": ["r²SCAN and HSE06 on the channel's crystal in our DFT code (4 atoms): 11 s on 16 vCPUs (Intel Xeon).", "melt, quench and vibrations of the glass with PET-MAD, 6 runs (125 atoms): 2,082 to 2,630 s each on 4 vCPUs (AMD EPYC).", "r²SCAN relaxation of the glass in our DFT code, 6 runs (125 atoms): 127 to 784 s each on 16 vCPUs (Intel Xeon).", "levels of the glass in our DFT code, once with HSE06 and twice with dielectric-dependent PBE0, 6 runs (125 atoms): 215 to 430 s each on 16 vCPUs (Intel Xeon).", "melt and quench of the insulator on the channel with PET-MAD, 10 runs (311 atoms): 1,290 to 1,848 s each on 16 vCPUs (AMD EPYC).", "r²SCAN relaxation of the stack in our DFT code, 10 runs (401 atoms): 410 to 2,162 s each on 16 vCPUs (AMD EPYC, Intel Xeon)."]}